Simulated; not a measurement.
{"series": "the step Si–H–Si → Si–Si + H on a nearby anion, in a cell of charge +1, at the O vacancy of amorphous Si₄O₅N₂ in a stack of Si₄O₅N₂ on Si(001), by its depth at interface 1, Si(001) under Si₄O₅N₂", "what_changes": "its depth, and with it the local bonds and strain, which differ from site to site", "about": "These values are gathered from the members' own records, and the series may have further members that aren't given here. A pair of members is compared in the methods that have both. The methods disagree on it if two put it in opposite orders, each by more than any stated margin, and it's otherwise too close to tell if one is within that margin. Signs are counted likewise. A percentage is null where the mean size is within the margin. Agreement between methods doesn't show that they're right.", "quantities": [{"quantity": "the barrier from the start, in eV", "methods_and_checks": ["Plane-wave PAW DFT, with waves that fade out about a cutoff of 510 eV and end at 561, the one k-point (¼, ¼, ¼) and 0.01 eV of Gaussian smearing. A learned potential proposed each route, and r²SCAN and HSE06 each relaxed its ends and its elastic band, unless a member's note says otherwise. The other hybrids are single points on HSE06's path, and the other functionals on r²SCAN's. Each member has its own lowest route, so the partner atoms can differ, as well as what the series changes. A route has a start and an end. Each is this route's own local minimum, with the reactants or the products side by side, and their lowest form can lie well under it. Against 10 measured activation energies of H₂'s reaction with dangling bonds and of the H's loss, with zero-point terms, HSE06 was 0.35 eV off on average (16% of their size). That missed our marks, but beat predicting no change between like cases. The others' mean misses were: HISS 0.36 eV (17%), r²SCAN 0.39 eV (18%). At the Si and Ge of a channel, its barriers counted from H₂ in the gas were on average 0.33 eV too low (21%), and its energies to free an H atom 0.48 eV too high (18%). Some of the measured barriers count from H₂ dissolved in the oxide, which could move that first error by 0.1 eV (6%) either way. Those are all in Si, SiGe, SiC or SiO₂, and no other material's, passivant's or step's energy was checked."], "members": [{"member": "at a depth of 0.3 Å (O224, which was bonded to three O and one N)", "note": "In HSE06 and r²SCAN the program warned that an end may lie above its minimum, which would make the barrier from it too low. In HSE06 the path from the end has to climb at least 0.88 eV out of a well past the top, which is more than its barrier. So no rate is given that way. In HSE06 the path passes a well of at least 0.88 eV, so it is more than one step, and only one of its tops was climbed. In HSE06 the path dips at least 0.06 eV under its start on that side of the top, so the barrier from that dip is higher. In r²SCAN the path from the end has to climb at least 0.95 eV out of a well past the top, which is more than its barrier. So no rate is given that way. In r²SCAN the path passes a well of at least 0.95 eV, so it is more than one step, and only one of its tops was climbed. In r²SCAN the path dips at least 0.28 eV under its start on that side of the top, so the barrier from that dip is higher. In r²SCAN another route's end, with the products placed otherwise, lies 1.02 eV under this one's, so the barrier from there is that much higher.", "HSE06": 1.7, "HISS": 1.91, "r²SCAN": 1.68}, {"member": "at a depth of 1.9 Å (O231, which was bonded to three N and one O)", "HSE06": 1.89, "HISS": 2.1, "r²SCAN": 1.87}], "agreement": {"margin": 0.05, "all methods": {"on_each_member's_sign": {"agree": 2, "disagree": 0}, "on_each_pair's_order": {"agree": 1, "disagree": 0}}, "HISS against HSE06": {"on_each_member's_sign": {"agree": 2, "disagree": 0}, "on_each_pair's_order": {"agree": 1, "disagree": 0}, "mean_difference": 0.21, "mean_absolute_difference_as_percent_of_the_mean_size": 11.7, "mean_absolute_difference_in_changes_between_members_as_percent_of_their_mean_size": 0.0}, "r²SCAN against HSE06": {"on_each_member's_sign": {"agree": 2, "disagree": 0}, "on_each_pair's_order": {"agree": 1, "disagree": 0}, "mean_difference": -0.02, "mean_absolute_difference_as_percent_of_the_mean_size": 1.1, "mean_absolute_difference_in_changes_between_members_as_percent_of_their_mean_size": 0.0}}}, {"quantity": "the reverse barrier, in eV", "methods_and_checks": ["Plane-wave PAW DFT, with waves that fade out about a cutoff of 510 eV and end at 561, the one k-point (¼, ¼, ¼) and 0.01 eV of Gaussian smearing. A learned potential proposed each route, and r²SCAN and HSE06 each relaxed its ends and its elastic band, unless a member's note says otherwise. The other hybrids are single points on HSE06's path, and the other functionals on r²SCAN's. Each member has its own lowest route, so the partner atoms can differ, as well as what the series changes. A route has a start and an end. Each is this route's own local minimum, with the reactants or the products side by side, and their lowest form can lie well under it. Against 10 measured activation energies of H₂'s reaction with dangling bonds and of the H's loss, with zero-point terms, HSE06 was 0.35 eV off on average (16% of their size). That missed our marks, but beat predicting no change between like cases. The others' mean misses were: HISS 0.36 eV (17%), r²SCAN 0.39 eV (18%). At the Si and Ge of a channel, its barriers counted from H₂ in the gas were on average 0.33 eV too low (21%), and its energies to free an H atom 0.48 eV too high (18%). Some of the measured barriers count from H₂ dissolved in the oxide, which could move that first error by 0.1 eV (6%) either way. Those are all in Si, SiGe, SiC or SiO₂, and no other material's, passivant's or step's energy was checked."], "members": [{"member": "at a depth of 0.3 Å (O224, which was bonded to three O and one N)", "note": "In HSE06 and r²SCAN the program warned that an end may lie above its minimum, which would make the barrier from it too low. In HSE06 the path from the end has to climb at least 0.88 eV out of a well past the top, which is more than its barrier. So no rate is given that way. In HSE06 the path passes a well of at least 0.88 eV, so it is more than one step, and only one of its tops was climbed. In HSE06 the path dips at least 0.06 eV under its start on that side of the top, so the barrier from that dip is higher. In r²SCAN the path from the end has to climb at least 0.95 eV out of a well past the top, which is more than its barrier. So no rate is given that way. In r²SCAN the path passes a well of at least 0.95 eV, so it is more than one step, and only one of its tops was climbed. In r²SCAN the path dips at least 0.28 eV under its start on that side of the top, so the barrier from that dip is higher. In r²SCAN another route's end, with the products placed otherwise, lies 1.02 eV under this one's, so the barrier from there is that much higher.", "HSE06": 0.52, "HISS": 0.63, "r²SCAN": 0.4}, {"member": "at a depth of 1.9 Å (O231, which was bonded to three N and one O)", "HSE06": 2.46, "HISS": 2.62, "r²SCAN": 2.33}], "agreement": {"margin": 0.05, "all methods": {"on_each_member's_sign": {"agree": 2, "disagree": 0}, "on_each_pair's_order": {"agree": 1, "disagree": 0}}, "HISS against HSE06": {"on_each_member's_sign": {"agree": 2, "disagree": 0}, "on_each_pair's_order": {"agree": 1, "disagree": 0}, "mean_difference": 0.135, "mean_absolute_difference_as_percent_of_the_mean_size": 9.1, "mean_absolute_difference_in_changes_between_members_as_percent_of_their_mean_size": 2.6}, "r²SCAN against HSE06": {"on_each_member's_sign": {"agree": 2, "disagree": 0}, "on_each_pair's_order": {"agree": 1, "disagree": 0}, "mean_difference": -0.125, "mean_absolute_difference_as_percent_of_the_mean_size": 8.4, "mean_absolute_difference_in_changes_between_members_as_percent_of_their_mean_size": 0.5}}}, {"quantity": "the reaction energy, in eV", "methods_and_checks": ["Plane-wave PAW DFT, with waves that fade out about a cutoff of 510 eV and end at 561, the one k-point (¼, ¼, ¼) and 0.01 eV of Gaussian smearing. A learned potential proposed each route, and r²SCAN and HSE06 each relaxed its ends and its elastic band, unless a member's note says otherwise. The other hybrids are single points on HSE06's path, and the other functionals on r²SCAN's. Each member has its own lowest route, so the partner atoms can differ, as well as what the series changes. A route has a start and an end. Each is this route's own local minimum, with the reactants or the products side by side, and their lowest form can lie well under it. Against 10 measured activation energies of H₂'s reaction with dangling bonds and of the H's loss, with zero-point terms, HSE06 was 0.35 eV off on average (16% of their size). That missed our marks, but beat predicting no change between like cases. The others' mean misses were: HISS 0.36 eV (17%), r²SCAN 0.39 eV (18%). At the Si and Ge of a channel, its barriers counted from H₂ in the gas were on average 0.33 eV too low (21%), and its energies to free an H atom 0.48 eV too high (18%). Some of the measured barriers count from H₂ dissolved in the oxide, which could move that first error by 0.1 eV (6%) either way. Those are all in Si, SiGe, SiC or SiO₂, and no other material's, passivant's or step's energy was checked."], "members": [{"member": "at a depth of 0.3 Å (O224, which was bonded to three O and one N)", "note": "In HSE06 and r²SCAN the program warned that an end may lie above its minimum, which would make the barrier from it too low. In HSE06 the path from the end has to climb at least 0.88 eV out of a well past the top, which is more than its barrier. So no rate is given that way. In HSE06 the path passes a well of at least 0.88 eV, so it is more than one step, and only one of its tops was climbed. In HSE06 the path dips at least 0.06 eV under its start on that side of the top, so the barrier from that dip is higher. In r²SCAN the path from the end has to climb at least 0.95 eV out of a well past the top, which is more than its barrier. So no rate is given that way. In r²SCAN the path passes a well of at least 0.95 eV, so it is more than one step, and only one of its tops was climbed. In r²SCAN the path dips at least 0.28 eV under its start on that side of the top, so the barrier from that dip is higher. In r²SCAN another route's end, with the products placed otherwise, lies 1.02 eV under this one's, so the barrier from there is that much higher.", "HSE06": 1.18, "HISS": 1.28, "r²SCAN": 1.28}, {"member": "at a depth of 1.9 Å (O231, which was bonded to three N and one O)", "HSE06": -0.57, "HISS": -0.52, "r²SCAN": -0.46}], "agreement": {"margin": 0.05, "all methods": {"on_each_member's_sign": {"agree": 2, "disagree": 0}, "on_each_pair's_order": {"agree": 1, "disagree": 0}}, "HISS against HSE06": {"on_each_member's_sign": {"agree": 2, "disagree": 0}, "on_each_pair's_order": {"agree": 1, "disagree": 0}, "mean_difference": 0.075, "mean_absolute_difference_as_percent_of_the_mean_size": 8.6, "mean_absolute_difference_in_changes_between_members_as_percent_of_their_mean_size": 2.9}, "r²SCAN against HSE06": {"on_each_member's_sign": {"agree": 2, "disagree": 0}, "on_each_pair's_order": {"agree": 1, "disagree": 0}, "mean_difference": 0.105, "mean_absolute_difference_as_percent_of_the_mean_size": 12.0, "mean_absolute_difference_in_changes_between_members_as_percent_of_their_mean_size": 0.6}}}]}